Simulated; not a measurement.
{"formula": "CaRh3Sn6", "space_group": "Cmcm", "property": "Mössbauer parameters", "of": {"nucleus": "119Sn"}, "method": {"name": "r²SCAN", "program": "dft", "known_error": "In our tests its isomer shifts missed 27 measured ones by 0.12 mm/s on average, and its splittings were typically a quarter off, and too large for tin(II)."}, "notes": ["The parameters are for atoms at rest. Velocities are for the γ ray of 23.87 keV. The splitting has the sign of eQVzz, for the excited level's tabulated quadrupole moment Q of −132 mb (Stone, IAEA, INDC(NDS)-0833, 2021). A site's number counts its element's sites in the structure's order.", "The isomer shift is against CaSnO₃ or SnO₂, from the density at the nucleus by a straight line that is fitted to the measured shifts of 27 sites. How well it ranks similar crystals hasn't been tested.", "Spin–orbit coupling is left out, which can move the gradients at and beside Sn. In our tests it moved some heavy elements' by next to nothing, and Bi's in Bi₂Se₃ by over half.", "Where the asymmetry is near 1, the signs and Vzz's axis say little.", "The remaining notes are on the crystal's structure and ground state.", "r²SCAN puts grey tin, the reference for Sn, about 0.1 eV per atom too far below white tin, the metal (against the real difference in Mehl et al., arXiv:2010.07168). So a metal's formation energy can be about 0.1 eV too high for each Sn atom, as our fit to measured intermetallics also finds, with a wide scatter. That changes its energy above the hull only where elemental Sn is a competing phase."], "structure": {"cell": {"a": 7.938, "b": 26.293, "c": 4.315}, "sites": [["Ca", "4c", 0, 0.0885, 0.25], ["Rh", "4c", 0, 0.5374, 0.25], ["Rh", "8g", 0.1933, 0.7142, 0.25], ["Sn", "4c", 0, 0.2511, 0.25], ["Sn", "4c", 0, 0.6337, 0.25], ["Sn", "8g", 0.1911, 0.8313, 0.25], ["Sn", "8g", 0.2089, 0.4531, 0.25]], "relaxed_in": "r²SCAN", "starting_structure": "a guess, made by putting other elements into a known structure and scaling its cell"}, "values": {"sites": {"Sn1": {"isomer_shift_mm_per_s": 1.75, "quadrupole_splitting_mm_per_s": -1.83, "Vzz_1e21_V_per_m2": 20.9, "asymmetry": 0.6, "Vzz_axis": "along b"}, "Sn2": {"isomer_shift_mm_per_s": 2.06, "quadrupole_splitting_mm_per_s": 3.06, "Vzz_1e21_V_per_m2": -34.2, "asymmetry": 0.7, "Vzz_axis": "along b (towards a neighbouring Rh)"}, "Sn3": {"isomer_shift_mm_per_s": 2.04, "quadrupole_splitting_mm_per_s": -1.48, "Vzz_1e21_V_per_m2": 15.6, "asymmetry": 0.95, "Vzz_axis": "at 83° to its shortest bond (to Rh)"}, "Sn4": {"isomer_shift_mm_per_s": 2.14, "quadrupole_splitting_mm_per_s": -1.87, "Vzz_1e21_V_per_m2": 22.3, "asymmetry": 0.25, "Vzz_axis": "at 78° to its shortest bond (to Rh)"}}, "mean_isomer_shift_mm_per_s": 2.03}, "ground_state": {"method": "r²SCAN", "program": "dft", "energy_above_hull_meV_per_atom": 53, "magnetic_order": "none"}, "notes_on_the_results": {"notes": ["By Löwdin's projections, Sn1's valence shell holds 1.38 s and 2.57 p electrons, of which the p orbital along the axis of Vzz holds 0.71 electrons, and the two across it 0.93 each on average; Sn2's valence shell holds 1.45 s and 2.45 p electrons, of which the p orbital along the axis of Vzz holds 1.01 electrons, and the two across it 0.72 each on average; Sn4's valence shell holds 1.50 s and 2.67 p electrons, of which the p orbital along the axis of Vzz holds 0.73 electrons, and the two across it 0.97 each on average. These counts move charge from anions to cations, so they compare only between sites with like neighbours, and to about 0.03 electron. In our tests such counts followed large changes of a gradient, but not always those of about 10%. In a few test crystals an s electron was worth about +3.6 mm/s of shift, and a p electron −0.4."]}, "run_times": {"this_property": ["r²SCAN single point with electric field gradients, 2 runs (20 atoms): 24 s (192 k-points) and 58 s (432 k-points) on 16 vCPUs (Intel Xeon).", "r²SCAN single point (20 atoms, 192 k-points): 47 s on 16 vCPUs (Intel Xeon).", "Together these used 34 vCPU-minutes."]}}